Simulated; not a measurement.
{"formula": "Sr2Zn4Ge3Si", "space_group": "P-4m2", "property": "Bader charges", "method": {"name": "r²SCAN, with Bader's analysis of the density", "program": "our DFT code", "known_error": "In our tests on over 100 crystals, our DFT code's and VASP's mean charges of an element differed by 0.01 e in the median, and by about 0.3 e at most, in perchlorates, where our DFT code's match a calculation with all the electrons."}, "notes": ["Sites are numbered by element in the order of the structure's list, and are given only where an element's atoms differ by 0.05 e or more.", "A Bader charge is not an oxidation state: in a salt it's usually smaller, and in an alloy it also counts how the atoms share the space.", "Our own script averages the atoms' charges, and gives any maximum of the density on a bond between two like atoms of a non-metal or metalloid to those atoms.", "Electrons between the atoms, as in an electride, count as an atom's unless the density has a maximum there."], "values": {"mean_charges_e": {"Sr": 1.39, "Zn": 0.07, "Ge": -0.83, "Si": -0.54}, "charges_of_unlike_sites_e": {"Zn1": 0.16, "Zn2": 0.16, "Zn3": -0.03, "Ge1": -0.52, "Ge2": -0.99}, "mean_basin_volumes_Å3": {"Sr": 18.7, "Zn": 16.5, "Ge": 24.4, "Si": 22.4}}, "structure": {"cell": {"a": 4.324, "c": 10.63}, "sites": [["Sr", "2g", 0, 0.5, 0.2505], ["Zn", "1a", 0, 0, 0], ["Zn", "1b", 0.5, 0.5, 0], ["Zn", "2g", 0, 0.5, 0.6304], ["Ge", "1c", 0.5, 0.5, 0.5], ["Ge", "2g", 0, 0.5, 0.8652], ["Si", "1d", 0, 0, 0.5]], "relaxed_in": "r²SCAN", "starting_structure": "a calculated one from the Alexandria database"}, "ground_state": {"method": "r²SCAN", "program": "our DFT code", "energy_above_hull_meV_per_atom": 20, "magnetic_order": "none"}, "run_times": {"this_property": ["Our DFT code, r²SCAN single point with Bader charges (10 atoms, 432 k-points): 21 s on 4 vCPUs (AMD EPYC)."]}}